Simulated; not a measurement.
{"material": "NbRh on GaSb(001)", "family": "metallic compounds on III–V and II–VI semiconductors", "design": {"semiconductor": "GaSb", "face": "(001)", "contact": "NbRh"}, "name": "NbRh on GaSb(001)", "semiconductor": "GaSb", "semiconductor_face": "(001)", "contact": "NbRh", "contact_structure": "relaxed from COD 2310202", "contact_space_group": "P4/mmm", "spin": "none, so any magnetic order is left out", "terminating_element": null, "segregated_element": null, "method": "Periodic cells of alternating semiconductor and contact, each with two interfaces and its own orientation of the contact, which takes the strain. The learned potential PET-MAD chose each cell's endings and arrangement. Our DFT code then relaxed all but the semiconductor's middle in r²SCAN (PAW, 480 eV). A barrier joins r²SCAN's Fermi level to the bulk's HSE06 band edges through the electrostatic potential in that middle, with spin–orbit coupling in the valence edge. It and the interface energy are means of the cell's two interfaces. The interface energy is against the bulk semiconductor and the strained contact, whose strain energy is the learned potential's, at the chemical potentials given, which are in the middle of any range that is left free, and against the pure element for any added atoms. That with no reservoir has each cell at the potentials that favour it least, of those that the two crystals allow. A relaxation has settled once its forces are under 0.12 eV/Å and the next step promises under 0.03 eV, or once they are under 0.35 eV/Å and two steps have gained under 0.03 eV.", "check_against_measurements": {"summary": "This method failed its comparison with measurements on such contacts. Against 47 published barriers of cleanly laid contacts on III–V crystals, nearly all pure metals and two on an antimony-covered face, it was 0.30 eV off (root mean square), and 0.19 eV too low on average. The difference between two contacts on one crystal was 0.22 eV off, which is worse than the 0.17 eV of predicting none, though the difference between two semiconductors under one metal did beat that. These compounds, the ordered alloys and interface energies are unchecked. So these values are this method's, and aren't known to be a real contact's.", "properties": {}}, "notes": ["every interface is clean and at 0 K; the search lets the outer 3 to 4 Å of each crystal mix, which for a reactive metal can take up most or all of the contact, as that may be only 11 Å thick", "the search is short and can miss the lowest arrangement, and the barriers have no image lowering or band bending", "the k-mesh is shifted to leave out the zone's centre, so states at a band's very edge aren't sampled; a negative barrier means that the Fermi level lies in the band, and its size is rough", "VASP supplied the band edges' small steps from the k-mesh to the true extrema, and the spin–orbit shift"], "caution": "Some of these results are doubtful; see the notes after them.", "electron_barrier_eV": 0.32, "hole_barrier_eV": 0.22, "hse06_band_gap_eV": 0.54, "interface_energy_J_per_m2": 0.45, "interface_energy_with_no_reservoir_J_per_m2": 1.0, "values_are": "means over the cells", "cells_without_a_result": 0, "barrier_standard_error_eV": 0.08, "barrier_standard_error_is": "from the 0.14 eV by which such a contact's cells usually scatter", "chemical_potentials_against_the_elements_eV": {"Ga": -0.23, "Sb": -0.23, "Nb": -0.45, "Rh": -0.45}, "cells": [{"contact_face": "(001)", "contact_strains_percent": [1.5, 1.5], "area_angstrom2": 75.2, "formula": "Ga30Nb27Rh38Sb28", "electron_barrier_eV": 0.38, "hole_barrier_eV": 0.16, "interface_energy_J_per_m2": 0.45, "depth_of_the_deepest_atom_whose_bonding_differs_from_the_bulks_angstrom": 4.6, "k_mesh": [4, 4, 1], "largest_force_eV_per_angstrom": 0.106, "relaxation_settled": true, "thickest_mixed_layer_angstrom": 1.5, "contact_atoms": 65, "contact_atoms_over_3.6_angstrom_from_the_semiconductors": 37, "structure_from_the_learned_potential": {"lattice_angstrom": [[8.672, 0.0, 0.0], [0.0, 8.672, 0.0], [-0.671, 0.484, 34.445]], "species": ["Nb", "Nb", "Nb", "Nb", "Nb", "Nb", "Nb", "Nb", "Nb", "Rh", "Rh", "Rh", "Rh", "Rh", "Rh", "Rh", "Rh", "Rh", "Ga", "Ga", "Ga", "Sb", "Sb", "Sb", "Rh", "Sb", "Rh", "Ga", "Ga", "Ga", "Ga", "Sb", "Sb", "Sb", "Sb", "Ga", "Ga", "Ga", "Ga", "Sb", "Sb", "Sb", "Sb", "Ga", "Ga", "Ga", "Ga", "Sb", "Sb", "Sb", "Sb", "Ga", "Ga", "Ga", "Ga", "Sb", "Sb", "Sb", "Sb", "Ga", "Ga", "Ga", "Ga", "Sb", "Sb", "Sb", "Sb", "Ga", "Ga", "Ga", "Ga", "Sb", "Sb", "Sb", "Sb", "Ga", "Ga", "Ga", "Rh", "Rh", "Rh", "Rh", "Rh", "Rh", "Rh", "Rh", "Rh", "Nb", "Nb", "Nb", "Nb", "Nb", "Nb", "Nb", "Nb", "Nb", "Rh", "Rh", "Rh", "Rh", "Rh", "Rh", "Rh", "Rh", "Rh", "Nb", "Nb", "Nb", "Nb", "Nb", "Nb", "Nb", "Nb", "Nb", "Rh", "Rh", "Rh", "Rh", "Rh", "Rh", "Rh", "Rh", "Rh"], "cartesian_positions_angstrom": [[2.011, 1.02, -14.364], [2.002, 3.865, -14.286], [5.054, 3.899, -14.25], [4.979, 1.007, -14.259], [7.867, 1.039, -14.292], [2.02, 6.907, -14.264], [7.858, 3.863, -14.263], [5.009, 6.851, -14.228], [7.857, 6.853, -14.231], [3.477, 2.458, -12.558], [0.674, 2.411, -12.421], [3.49, 5.356, -12.54], [0.674, 5.363, -12.461], [3.46, 8.26, -12.385], [6.39, 2.461, -12.343], [6.392, 8.33, -12.362], [0.67, 8.325, -12.358], [6.406, 5.319, -12.268], [7.862, 6.839, -10.93], [8.022, 3.88, -10.903], [4.768, 3.818, -10.878], [5.003, 6.871, -10.65], [2.448, 1.251, -10.422], [2.022, 6.594, -10.52], [2.153, 3.939, -10.289], [6.393, 1.136, -10.078], [0.116, 1.946, -9.488], [0.074, 8.204, -8.935], [4.27, 0.246, -8.482], [3.788, 4.349, -8.482], [0.681, 4.168, -8.327], [4.296, 6.579, -6.988], [4.329, 2.322, -6.838], [0.028, 6.393, -6.953], [0.012, 1.974, -6.866], [6.504, 2.168, -5.366], [6.504, 6.504, -5.366], [2.168, 2.168, -5.366], [2.168, 6.504, -5.366], [6.504, 4.336, -3.833], [6.504, 8.672, -3.833], [2.168, 4.336, -3.833], [2.168, 8.672, -3.833], [0.0, 0.0, -2.3], [0.0, 4.336, -2.3], [4.336, 0.0, -2.3], [4.336, 4.336, -2.3], [0.0, 2.168, -0.766], [0.0, 6.504, -0.766], [4.336, 2.168, -0.766], [4.336, 6.504, -0.766], [2.168, 6.504, 0.766], [2.168, 2.168, 0.766], [6.504, 6.504, 0.766], [6.504, 2.168, 0.766], [2.168, 8.672, 2.3], [2.168, 4.336, 2.3], [6.504, 8.672, 2.3], [6.504, 4.336, 2.3], [4.336, 4.336, 3.833], [4.336, 0.0, 3.833], [0.0, 4.336, 3.833], [0.0, 0.0, 3.833], [4.336, 6.504, 5.366], [4.336, 2.168, 5.366], [0.0, 6.504, 5.366], [0.0, 2.168, 5.366], [6.548, 2.211, 6.973], [6.529, 6.397, 6.988], [2.128, 2.122, 6.935], [2.138, 6.607, 6.93], [7.049, 8.615, 8.414], [6.943, 4.326, 8.792], [1.677, 4.388, 8.891], [4.32, 1.678, 9.114], [1.448, 7.343, 9.202], [1.34, 1.476, 9.226], [4.325, 7.162, 9.375], [8.558, 0.038, 10.585], [-0.041, 5.791, 10.602], [8.606, 3.014, 10.639], [2.862, 0.09, 10.788], [5.758, 0.078, 10.71], [2.853, 5.811, 10.849], [5.807, 5.794, 10.755], [2.845, 2.988, 10.917], [5.771, 3.003, 10.819], [1.296, 7.299, 12.562], [1.283, 1.487, 12.57], [7.201, 1.506, 12.584], [7.207, 7.283, 12.588], [1.27, 4.434, 12.588], [4.406, 4.433, 12.61], [4.373, 7.315, 12.625], [4.374, 1.483, 12.645], [7.221, 4.423, 12.691], [2.838, 2.974, 14.379], [2.832, 0.065, 14.422], [2.843, 5.853, 14.401], [-0.041, 2.953, 14.542], [-0.048, 0.067, 14.546], [-0.036, 5.866, 14.547], [5.74, 2.959, 14.518], [5.75, 0.064, 14.526], [5.74, 5.866, 14.524], [1.472, 1.525, 16.355], [1.464, 7.268, 16.389], [1.47, 4.425, 16.384], [7.141, 1.515, 16.387], [7.156, 7.274, 16.419], [7.158, 4.432, 16.41], [4.254, 1.524, 16.368], [4.259, 7.277, 16.396], [4.257, 4.422, 16.388], [2.864, 2.971, 18.323], [2.86, 0.065, 18.299], [2.851, 5.855, 18.39], [-0.049, 2.966, 18.194], [-0.049, 0.064, 18.207], [-0.038, 5.859, 18.296], [5.73, 2.961, 18.272], [5.733, 0.069, 18.282], [5.741, 5.858, 18.332]]}, "structure_relaxed_in_r2scan": {"lattice_angstrom": [[8.672, 0.0, 0.0], [0.0, 8.672, 0.0], [-0.691, 0.494, 34.444]], "species": ["Nb", "Nb", "Nb", "Nb", "Nb", "Nb", "Nb", "Nb", "Nb", "Rh", "Rh", "Rh", "Rh", "Rh", "Rh", "Rh", "Rh", "Rh", "Ga", "Ga", "Ga", "Sb", "Sb", "Sb", "Rh", "Sb", "Rh", "Ga", "Ga", "Ga", "Ga", "Sb", "Sb", "Sb", "Sb", "Ga", "Ga", "Ga", "Ga", "Sb", "Sb", "Sb", "Sb", "Ga", "Ga", "Ga", "Ga", "Sb", "Sb", "Sb", "Sb", "Ga", "Ga", "Ga", "Ga", "Sb", "Sb", "Sb", "Sb", "Ga", "Ga", "Ga", "Ga", "Sb", "Sb", "Sb", "Sb", "Ga", "Ga", "Ga", "Ga", "Sb", "Sb", "Sb", "Sb", "Ga", "Ga", "Ga", "Rh", "Rh", "Rh", "Rh", "Rh", "Rh", "Rh", "Rh", "Rh", "Nb", "Nb", "Nb", "Nb", "Nb", "Nb", "Nb", "Nb", "Nb", "Rh", "Rh", "Rh", "Rh", "Rh", "Rh", "Rh", "Rh", "Rh", "Nb", "Nb", "Nb", "Nb", "Nb", "Nb", "Nb", "Nb", "Nb", "Rh", "Rh", "Rh", "Rh", "Rh", "Rh", "Rh", "Rh", "Rh"], "cartesian_positions_angstrom": [[2.025, 1.012, -14.373], [2.013, 3.857, -14.343], [5.048, 3.872, -14.257], [5.006, 0.997, -14.271], [7.888, 1.048, -14.292], [2.04, 6.869, -14.265], [7.872, 3.848, -14.264], [5.018, 6.805, -14.244], [7.89, 6.814, -14.232], [3.468, 2.441, -12.546], [0.708, 2.425, -12.416], [3.479, 5.328, -12.49], [0.703, 5.331, -12.427], [3.467, 8.226, -12.369], [6.4, 2.423, -12.316], [6.402, 8.307, -12.379], [0.699, 8.34, -12.356], [6.404, 5.286, -12.258], [7.893, 6.834, -11.018], [8.001, 3.876, -10.897], [4.771, 3.77, -10.925], [5.005, 6.832, -10.698], [2.472, 1.185, -10.456], [2.024, 6.566, -10.51], [2.237, 3.896, -10.264], [6.402, 1.076, -10.083], [0.146, 1.946, -9.534], [0.153, 8.236, -8.917], [4.267, 0.286, -8.465], [3.673, 4.369, -8.377], [0.626, 4.15, -8.37], [4.303, 6.623, -6.984], [4.328, 2.326, -6.804], [0.008, 6.39, -6.989], [0.018, 1.991, -6.873], [6.504, 2.168, -5.366], [6.504, 6.504, -5.366], [2.168, 2.168, -5.366], [2.168, 6.504, -5.366], [6.504, 4.336, -3.833], [6.504, 8.672, -3.833], [2.168, 4.336, -3.833], [2.168, 8.672, -3.833], [0.0, 0.0, -2.3], [0.0, 4.336, -2.3], [4.336, 0.0, -2.3], [4.336, 4.336, -2.3], [0.0, 2.168, -0.766], [0.0, 6.504, -0.766], [4.336, 2.168, -0.766], [4.336, 6.504, -0.766], [2.168, 6.504, 0.766], [2.168, 2.168, 0.766], [6.504, 6.504, 0.766], [6.504, 2.168, 0.766], [2.168, 8.672, 2.3], [2.168, 4.336, 2.3], [6.504, 8.672, 2.3], [6.504, 4.336, 2.3], [4.336, 4.336, 3.833], [4.336, 0.0, 3.833], [0.0, 4.336, 3.833], [0.0, 0.0, 3.833], [4.336, 6.504, 5.366], [4.336, 2.168, 5.366], [0.0, 6.504, 5.366], [0.0, 2.168, 5.366], [6.573, 2.208, 6.977], [6.551, 6.441, 6.983], [2.117, 2.105, 6.943], [2.133, 6.624, 6.947], [7.028, 8.636, 8.439], [6.948, 4.347, 8.842], [1.707, 4.387, 8.99], [4.279, 1.678, 9.185], [1.446, 7.322, 9.243], [1.319, 1.469, 9.234], [4.272, 7.138, 9.464], [8.538, 0.038, 10.623], [-0.059, 5.781, 10.614], [8.597, 3.013, 10.652], [2.83, 0.089, 10.772], [5.737, 0.069, 10.718], [2.817, 5.804, 10.954], [5.779, 5.779, 10.791], [2.821, 2.963, 10.966], [5.764, 2.995, 10.828], [1.259, 7.308, 12.591], [1.269, 1.471, 12.595], [7.186, 1.512, 12.595], [7.184, 7.27, 12.603], [1.215, 4.412, 12.628], [4.432, 4.401, 12.653], [4.373, 7.321, 12.65], [4.379, 1.462, 12.673], [7.2, 4.412, 12.71], [2.831, 2.956, 14.385], [2.829, 0.052, 14.431], [2.83, 5.84, 14.378], [-0.055, 2.95, 14.577], [-0.061, 0.057, 14.573], [-0.057, 5.857, 14.566], [5.746, 2.946, 14.56], [5.744, 0.055, 14.542], [5.739, 5.856, 14.539], [1.487, 1.507, 16.365], [1.472, 7.27, 16.386], [1.486, 4.423, 16.37], [7.13, 1.481, 16.418], [7.135, 7.27, 16.428], [7.143, 4.437, 16.418], [4.24, 1.498, 16.37], [4.244, 7.268, 16.402], [4.237, 4.42, 16.377], [2.856, 2.96, 18.302], [2.855, 0.053, 18.312], [2.85, 5.845, 18.363], [-0.054, 2.959, 18.172], [-0.049, 0.057, 18.221], [-0.044, 5.852, 18.272], [5.721, 2.956, 18.254], [5.726, 0.06, 18.289], [5.73, 5.85, 18.335]]}}, {"contact_face": "(110)", "contact_strains_percent": [0.7, -3.7], "area_angstrom2": 75.2, "formula": "Ga36Nb30Rh36Sb32", "electron_barrier_eV": 0.26, "hole_barrier_eV": 0.28, "interface_energy_J_per_m2": 0.59, "rough_electron_barriers_at_the_semiconductors_upper_and_lower_faces_from_the_field_in_its_middle_eV": [0.39, 0.12], "depth_of_the_deepest_atom_whose_bonding_differs_from_the_bulks_angstrom": 4.6, "k_mesh": [4, 4, 1], "largest_force_eV_per_angstrom": 0.113, "relaxation_settled": true, "thickest_mixed_layer_angstrom": 2.6, "contact_atoms": 66, "contact_atoms_over_3.6_angstrom_from_the_semiconductors": 31, "structure_from_the_learned_potential": {"lattice_angstrom": [[8.672, 0.0, 0.0], [0.0, 8.672, 0.0], [-0.098, -0.452, 38.736]], "species": ["Rh", "Nb", "Nb", "Nb", "Rh", "Nb", "Rh", "Rh", "Nb", "Rh", "Ga", "Rh", "Rh", "Nb", "Ga", "Ga", "Rh", "Ga", "Nb", "Rh", "Rh", "Sb", "Sb", "Sb", "Sb", "Nb", "Ga", "Ga", "Ga", "Ga", "Sb", "Sb", "Sb", "Sb", "Ga", "Ga", "Ga", "Ga", "Sb", "Sb", "Sb", "Sb", "Ga", "Ga", "Ga", "Ga", "Sb", "Sb", "Sb", "Sb", "Ga", "Ga", "Ga", "Ga", "Sb", "Sb", "Sb", "Sb", "Ga", "Ga", "Ga", "Ga", "Sb", "Sb", "Sb", "Sb", "Ga", "Ga", "Ga", "Ga", "Sb", "Sb", "Sb", "Sb", "Ga", "Ga", "Ga", "Ga", "Sb", "Sb", "Rh", "Sb", "Sb", "Ga", "Rh", "Rh", "Rh", "Ga", "Nb", "Ga", "Nb", "Rh", "Rh", "Ga", "Rh", "Rh", "Nb", "Nb", "Rh", "Nb", "Rh", "Nb", "Nb", "Rh", "Nb", "Nb", "Nb", "Nb", "Nb", "Rh", "Rh", "Rh", "Rh", "Rh", "Nb", "Nb", "Nb", "Nb", "Nb", "Rh", "Rh", "Rh", "Rh", "Rh", "Nb", "Nb", "Nb", "Nb", "Nb", "Rh", "Rh", "Rh", "Rh", "Rh"], "cartesian_positions_angstrom": [[6.226, 6.571, -14.662], [0.218, 5.715, -14.527], [5.395, 4.101, -14.521], [7.35, 0.317, -14.417], [5.002, 1.513, -14.41], [3.709, 7.679, -14.405], [7.878, 3.052, -14.328], [2.842, 4.967, -14.353], [2.257, 2.394, -14.243], [1.188, 8.319, -14.308], [0.33, 1.34, -12.55], [6.819, 5.052, -12.526], [5.862, 8.066, -12.476], [0.65, 4.186, -12.34], [4.456, 5.982, -12.399], [8.255, 7.151, -12.31], [4.287, 3.492, -12.275], [3.885, 0.898, -12.256], [6.547, 2.228, -12.031], [1.997, 6.484, -12.102], [2.152, 2.209, -11.194], [2.111, 8.434, -10.153], [6.607, 4.266, -10.04], [2.504, 4.599, -10.146], [6.414, 0.155, -10.02], [8.596, 2.139, -9.9], [0.237, 4.435, -8.545], [-0.021, 8.504, -8.494], [4.239, 8.679, -8.494], [4.501, 4.41, -8.382], [4.353, 6.565, -6.88], [4.32, 2.179, -6.94], [-0.0, 6.455, -6.892], [0.004, 2.136, -6.92], [6.504, 2.168, -5.366], [6.504, 6.504, -5.366], [2.168, 2.168, -5.366], [2.168, 6.504, -5.366], [6.504, 4.336, -3.833], [6.504, 8.672, -3.833], [2.168, 4.336, -3.833], [2.168, 8.672, -3.833], [0.0, 0.0, -2.3], [0.0, 4.336, -2.3], [4.336, 0.0, -2.3], [4.336, 4.336, -2.3], [0.0, 2.168, -0.766], [0.0, 6.504, -0.766], [4.336, 2.168, -0.766], [4.336, 6.504, -0.766], [2.168, 6.504, 0.766], [2.168, 2.168, 0.766], [6.504, 6.504, 0.766], [6.504, 2.168, 0.766], [2.168, 8.672, 2.3], [2.168, 4.336, 2.3], [6.504, 8.672, 2.3], [6.504, 4.336, 2.3], [4.336, 4.336, 3.833], [4.336, 0.0, 3.833], [0.0, 4.336, 3.833], [0.0, 0.0, 3.833], [4.336, 6.504, 5.366], [4.336, 2.168, 5.366], [0.0, 6.504, 5.366], [0.0, 2.168, 5.366], [6.483, 2.166, 6.998], [6.525, 6.457, 6.919], [2.186, 2.192, 6.829], [2.142, 6.519, 6.882], [2.175, 0.064, 8.35], [2.137, 4.308, 8.379], [6.521, 8.585, 8.504], [6.487, 4.373, 8.605], [4.196, 5.054, 9.886], [4.25, 8.102, 9.855], [0.09, 0.068, 9.997], [0.098, 4.382, 10.139], [1.076, 6.613, 11.371], [8.309, 2.143, 11.663], [3.795, 6.584, 11.783], [4.641, 1.049, 11.978], [6.39, 6.122, 12.04], [2.954, 4.251, 12.119], [1.758, 6.244, 13.861], [5.501, 7.872, 13.879], [3.434, 2.542, 13.895], [2.942, 8.613, 13.908], [6.544, 1.82, 13.917], [8.132, 7.358, 13.95], [0.845, 3.738, 13.819], [7.008, 4.408, 13.971], [0.63, 1.089, 13.997], [4.383, 5.236, 14.059], [2.634, 4.44, 15.908], [4.57, 0.91, 15.938], [5.334, 3.496, 15.961], [7.216, 0.142, 15.989], [6.206, 6.158, 15.957], [3.693, 6.998, 16.01], [1.203, 7.953, 16.014], [0.081, 5.457, 15.998], [2.035, 1.845, 16.025], [8.128, 2.758, 15.99], [1.058, 3.64, 18.123], [4.542, 5.264, 18.054], [2.841, 0.054, 18.145], [8.005, 7.101, 18.032], [6.296, 1.83, 18.039], [0.294, 1.019, 18.061], [3.624, 2.686, 18.034], [1.93, 6.162, 18.059], [7.153, 4.436, 18.027], [5.395, 7.895, 18.038], [0.197, 5.293, 20.184], [3.67, 7.066, 20.138], [1.954, 1.825, 20.231], [7.188, 0.08, 20.075], [5.399, 3.574, 20.048], [8.041, 2.68, 20.142], [2.787, 4.42, 20.161], [1.078, 7.908, 20.178], [6.275, 6.169, 20.119], [4.551, 0.996, 20.137], [8.042, 6.945, 22.18], [2.824, 0.165, 22.293], [1.057, 3.514, 22.295], [6.337, 1.786, 22.079], [4.461, 5.401, 22.102], [7.07, 4.345, 22.183], [1.962, 6.199, 22.272], [0.21, 0.94, 22.351], [5.432, 7.966, 22.199], [3.724, 2.736, 22.274]]}, "structure_relaxed_in_r2scan": {"lattice_angstrom": [[8.672, 0.0, 0.0], [0.0, 8.672, 0.0], [-0.152, -0.414, 38.674]], "species": ["Rh", "Nb", "Nb", "Nb", "Rh", "Nb", "Rh", "Rh", "Nb", "Rh", "Ga", "Rh", "Rh", "Nb", "Ga", "Ga", "Rh", "Ga", "Nb", "Rh", "Rh", "Sb", "Sb", "Sb", "Sb", "Nb", "Ga", "Ga", "Ga", "Ga", "Sb", "Sb", "Sb", "Sb", "Ga", "Ga", "Ga", "Ga", "Sb", "Sb", "Sb", "Sb", "Ga", "Ga", "Ga", "Ga", "Sb", "Sb", "Sb", "Sb", "Ga", "Ga", "Ga", "Ga", "Sb", "Sb", "Sb", "Sb", "Ga", "Ga", "Ga", "Ga", "Sb", "Sb", "Sb", "Sb", "Ga", "Ga", "Ga", "Ga", "Sb", "Sb", "Sb", "Sb", "Ga", "Ga", "Ga", "Ga", "Sb", "Sb", "Rh", "Sb", "Sb", "Ga", "Rh", "Rh", "Rh", "Ga", "Nb", "Ga", "Nb", "Rh", "Rh", "Ga", "Rh", "Rh", "Nb", "Nb", "Rh", "Nb", "Rh", "Nb", "Nb", "Rh", "Nb", "Nb", "Nb", "Nb", "Nb", "Rh", "Rh", "Rh", "Rh", "Rh", "Nb", "Nb", "Nb", "Nb", "Nb", "Rh", "Rh", "Rh", "Rh", "Rh", "Nb", "Nb", "Nb", "Nb", "Nb", "Rh", "Rh", "Rh", "Rh", "Rh"], "cartesian_positions_angstrom": [[6.261, 6.556, -14.61], [0.242, 5.741, -14.56], [5.495, 4.091, -14.459], [7.406, 0.295, -14.479], [5.06, 1.507, -14.422], [3.758, 7.656, -14.398], [7.984, 3.034, -14.345], [2.967, 4.968, -14.363], [2.31, 2.222, -14.345], [1.224, 8.283, -14.325], [0.411, 1.268, -12.577], [6.985, 4.985, -12.508], [5.902, 8.129, -12.486], [1.109, 4.064, -12.673], [4.582, 5.979, -12.395], [8.298, 7.166, -12.338], [4.41, 3.492, -12.212], [3.875, 0.912, -12.262], [6.598, 2.116, -12.055], [2.092, 6.57, -12.193], [2.148, 2.272, -11.164], [2.146, 8.465, -10.169], [6.416, 4.16, -10.092], [2.431, 4.701, -10.168], [6.434, 0.101, -9.994], [8.518, 2.201, -9.961], [0.16, 4.414, -8.537], [0.017, 8.529, -8.479], [4.238, 8.723, -8.468], [4.38, 4.434, -8.381], [4.349, 6.59, -6.87], [4.31, 2.208, -6.921], [-0.011, 6.456, -6.903], [-0.005, 2.134, -6.94], [6.504, 2.168, -5.366], [6.504, 6.504, -5.366], [2.168, 2.168, -5.366], [2.168, 6.504, -5.366], [6.504, 4.336, -3.833], [6.504, 8.672, -3.833], [2.168, 4.336, -3.833], [2.168, 8.672, -3.833], [0.0, 0.0, -2.3], [0.0, 4.336, -2.3], [4.336, 0.0, -2.3], [4.336, 4.336, -2.3], [0.0, 2.168, -0.766], [0.0, 6.504, -0.766], [4.336, 2.168, -0.766], [4.336, 6.504, -0.766], [2.168, 6.504, 0.766], [2.168, 2.168, 0.766], [6.504, 6.504, 0.766], [6.504, 2.168, 0.766], [2.168, 8.672, 2.3], [2.168, 4.336, 2.3], [6.504, 8.672, 2.3], [6.504, 4.336, 2.3], [4.336, 4.336, 3.833], [4.336, 0.0, 3.833], [0.0, 4.336, 3.833], [0.0, 0.0, 3.833], [4.336, 6.504, 5.366], [4.336, 2.168, 5.366], [0.0, 6.504, 5.366], [0.0, 2.168, 5.366], [6.493, 2.157, 7.003], [6.53, 6.469, 6.923], [2.18, 2.174, 6.831], [2.139, 6.508, 6.914], [2.134, 0.066, 8.382], [2.129, 4.27, 8.402], [6.488, 8.589, 8.52], [6.539, 4.366, 8.589], [4.236, 5.08, 9.809], [4.209, 8.128, 9.904], [0.035, 0.032, 10.048], [0.107, 4.367, 10.206], [1.074, 6.59, 11.454], [8.213, 2.102, 11.726], [3.742, 6.46, 11.712], [4.671, 1.073, 12.002], [6.327, 6.148, 12.074], [2.853, 4.204, 12.17], [1.858, 6.252, 13.932], [5.404, 7.897, 13.91], [3.518, 2.575, 13.901], [2.891, 8.659, 13.932], [6.432, 1.852, 14.006], [8.136, 7.25, 13.996], [0.781, 3.695, 13.816], [7.085, 4.484, 13.975], [0.477, 1.038, 14.041], [4.412, 5.198, 14.001], [2.676, 4.403, 15.914], [4.529, 0.932, 15.975], [5.382, 3.539, 15.951], [7.191, 0.165, 15.982], [6.298, 6.18, 15.914], [3.754, 6.962, 15.992], [1.222, 7.987, 16.025], [0.19, 5.463, 16.023], [2.011, 1.85, 15.987], [8.126, 2.775, 16.003], [1.079, 3.651, 18.143], [4.592, 5.229, 17.993], [2.842, 0.087, 18.171], [8.026, 7.133, 18.0], [6.278, 1.861, 18.037], [0.291, 1.045, 18.056], [3.619, 2.694, 18.029], [1.982, 6.182, 18.042], [7.19, 4.461, 18.017], [5.4, 7.901, 18.008], [0.226, 5.325, 20.154], [3.683, 7.077, 20.096], [1.954, 1.858, 20.241], [7.184, 0.088, 20.017], [5.42, 3.604, 19.992], [8.047, 2.714, 20.11], [2.82, 4.445, 20.131], [1.105, 7.939, 20.13], [6.284, 6.187, 20.069], [4.572, 1.01, 20.099], [8.041, 6.981, 22.096], [2.831, 0.21, 22.259], [1.119, 3.543, 22.264], [6.363, 1.807, 22.018], [4.491, 5.425, 22.026], [7.091, 4.392, 22.136], [1.972, 6.214, 22.222], [0.223, 0.972, 22.268], [5.434, 7.97, 22.139], [3.78, 2.77, 22.222]]}}, {"contact_face": "(001)", "contact_strains_percent": [-3.7, -3.7], "area_angstrom2": 37.6, "formula": "Ga17Nb15Rh20Sb13", "electron_barrier_eV": 0.32, "hole_barrier_eV": 0.22, "interface_energy_J_per_m2": 0.33, "depth_of_the_deepest_atom_whose_bonding_differs_from_the_bulks_angstrom": 4.6, "k_mesh": [4, 4, 1], "largest_force_eV_per_angstrom": 0.077, "relaxation_settled": true, "thickest_mixed_layer_angstrom": 2.6, "contact_atoms": 35, "contact_atoms_over_3.6_angstrom_from_the_semiconductors": 15, "structure_from_the_learned_potential": {"lattice_angstrom": [[4.336, 4.336, 0.0], [-4.336, 4.336, 0.0], [-1.585, 0.926, 34.627]], "species": ["Nb", "Nb", "Nb", "Nb", "Nb", "Ga", "Rh", "Rh", "Rh", "Rh", "Ga", "Ga", "Ga", "Sb", "Rh", "Sb", "Sb", "Ga", "Ga", "Sb", "Sb", "Ga", "Ga", "Sb", "Sb", "Ga", "Ga", "Sb", "Sb", "Ga", "Ga", "Sb", "Sb", "Ga", "Ga", "Sb", "Sb", "Rh", "Ga", "Ga", "Rh", "Rh", "Rh", "Ga", "Rh", "Nb", "Nb", "Nb", "Nb", "Nb", "Rh", "Rh", "Rh", "Rh", "Rh", "Nb", "Nb", "Nb", "Nb", "Nb", "Rh", "Rh", "Rh", "Rh", "Rh"], "cartesian_positions_angstrom": [[3.002, 3.294, -13.294], [0.348, 4.182, -13.302], [1.268, 6.843, -13.278], [-0.445, 1.582, -13.263], [-2.241, 5.071, -13.124], [2.096, 5.033, -11.351], [-0.361, 5.86, -11.287], [-1.358, 3.166, -11.154], [1.357, 2.598, -11.11], [-4.095, 4.228, -10.982], [-2.062, 5.01, -9.642], [1.17, 6.716, -9.472], [-0.251, 1.805, -9.352], [2.779, 3.621, -8.95], [0.205, 4.367, -8.783], [-0.009, 2.5, -6.843], [0.021, 6.222, -6.95], [-2.168, 2.168, -5.366], [2.168, 2.168, -5.366], [-2.168, 4.336, -3.833], [2.168, 4.336, -3.833], [0.0, 0.0, -2.3], [0.0, 4.336, -2.3], [0.0, 2.168, -0.766], [0.0, 6.504, -0.766], [-2.168, 2.168, 0.766], [2.168, 2.168, 0.766], [-2.168, 4.336, 2.3], [2.168, 4.336, 2.3], [0.0, 0.0, 3.833], [0.0, 4.336, 3.833], [0.0, 2.168, 5.366], [0.0, 6.504, 5.366], [-2.169, 2.246, 6.943], [2.165, 2.174, 6.933], [1.827, 4.12, 8.843], [-1.559, 4.842, 9.047], [-2.121, 2.33, 9.32], [-0.07, 7.587, 9.449], [0.336, 1.738, 9.83], [2.398, 2.467, 11.224], [-2.962, 4.171, 11.379], [-0.357, 3.519, 11.412], [0.595, 5.98, 11.41], [3.029, 5.092, 11.449], [0.533, 1.641, 13.299], [-1.217, 5.162, 13.415], [1.4, 4.212, 13.429], [-2.028, 2.531, 13.444], [-0.316, 7.736, 13.45], [0.543, 5.988, 15.434], [-0.323, 3.384, 15.382], [3.153, 5.123, 15.388], [2.266, 2.516, 15.4], [-2.925, 4.272, 15.396], [-1.192, 5.113, 17.394], [-2.065, 2.528, 17.389], [1.415, 4.256, 17.39], [0.537, 1.655, 17.388], [-0.335, 7.72, 17.393], [0.543, 5.99, 19.358], [-0.325, 3.37, 19.394], [3.156, 5.128, 19.393], [2.262, 2.517, 19.399], [-2.933, 4.262, 19.397]]}, "structure_relaxed_in_r2scan": {"lattice_angstrom": [[4.336, 4.336, 0.0], [-4.336, 4.336, 0.0], [-1.602, 0.965, 34.664]], "species": ["Nb", "Nb", "Nb", "Nb", "Nb", "Ga", "Rh", "Rh", "Rh", "Rh", "Ga", "Ga", "Ga", "Sb", "Rh", "Sb", "Sb", "Ga", "Ga", "Sb", "Sb", "Ga", "Ga", "Sb", "Sb", "Ga", "Ga", "Sb", "Sb", "Ga", "Ga", "Sb", "Sb", "Ga", "Ga", "Sb", "Sb", "Rh", "Ga", "Ga", "Rh", "Rh", "Rh", "Ga", "Rh", "Nb", "Nb", "Nb", "Nb", "Nb", "Rh", "Rh", "Rh", "Rh", "Rh", "Nb", "Nb", "Nb", "Nb", "Nb", "Rh", "Rh", "Rh", "Rh", "Rh"], "cartesian_positions_angstrom": [[3.043, 3.252, -13.344], [0.368, 4.148, -13.354], [1.305, 6.817, -13.348], [-0.416, 1.557, -13.314], [-2.222, 5.053, -13.0], [2.134, 5.025, -11.378], [-0.302, 5.795, -11.314], [-1.317, 3.117, -11.18], [1.419, 2.636, -11.051], [-4.112, 4.161, -11.057], [-2.067, 4.995, -9.678], [1.161, 6.721, -9.488], [-0.205, 1.796, -9.339], [2.733, 3.747, -8.894], [0.158, 4.423, -8.748], [-0.007, 2.517, -6.831], [0.0, 6.284, -6.942], [-2.168, 2.168, -5.366], [2.168, 2.168, -5.366], [-2.168, 4.336, -3.833], [2.168, 4.336, -3.833], [0.0, 0.0, -2.3], [0.0, 4.336, -2.3], [0.0, 2.168, -0.766], [0.0, 6.504, -0.766], [-2.168, 2.168, 0.766], [2.168, 2.168, 0.766], [-2.168, 4.336, 2.3], [2.168, 4.336, 2.3], [0.0, 0.0, 3.833], [0.0, 4.336, 3.833], [0.0, 2.168, 5.366], [0.0, 6.504, 5.366], [-2.168, 2.291, 6.94], [2.164, 2.15, 6.924], [1.843, 4.054, 8.85], [-1.544, 4.82, 9.072], [-2.107, 2.268, 9.315], [-0.045, 7.577, 9.42], [0.352, 1.747, 9.818], [2.404, 2.533, 11.211], [-2.98, 4.185, 11.346], [-0.374, 3.545, 11.398], [0.618, 5.992, 11.396], [3.034, 5.151, 11.486], [0.524, 1.655, 13.207], [-1.224, 5.175, 13.392], [1.417, 4.241, 13.453], [-2.018, 2.574, 13.489], [-0.317, 7.746, 13.478], [0.54, 6.005, 15.419], [-0.318, 3.4, 15.378], [3.17, 5.148, 15.385], [2.259, 2.534, 15.39], [-2.921, 4.302, 15.385], [-1.172, 5.11, 17.421], [-2.06, 2.548, 17.393], [1.424, 4.287, 17.394], [0.557, 1.668, 17.381], [-0.344, 7.732, 17.388], [0.559, 6.001, 19.383], [-0.309, 3.366, 19.413], [3.185, 5.138, 19.406], [2.263, 2.529, 19.406], [-2.921, 4.287, 19.416]]}}], "notes_on_the_results": {"notes": ["at electron barriers under 0.20 eV the Fermi level is inside r²SCAN's own conduction band, whose electrons may hold the barrier up", "in 2 of its 3 cells the two crystals have mixed, so the interface isn't abrupt: the barrier there is that of the mixed layer found, and not of the contact's own crystal and face, and the interface energy includes the heat of that reaction, as far as this thin cell and short search let it go", "the search could add or remove atoms at the chemical potentials given, as if from a reservoir, and the interface energy includes what that gained; had the two crystals been their only source, with pure elements left over, the same cells would give 1.00 J/m², or less if those elements reacted in turn", "the calculated gap is 0.2 to 0.4 eV narrower than the measured one"]}, "run_times": ["structure search with the learned potential PET-MAD, 3 runs (65 to 134 atoms): 666 to 888 s each on 16 vCPUs (AMD EPYC).", "r²SCAN relaxation in our DFT code, 3 runs (65 to 134 atoms): 48 to 333 s each on 16 vCPUs (AMD EPYC, Intel Xeon).", "r²SCAN single point in our DFT code (123 atoms): 2,343 s on 16 vCPUs (Intel Xeon).", "r²SCAN single point in our DFT code (134 atoms): 124 s on 60 vCPUs (AMD EPYC).", "r²SCAN single point in our DFT code (65 atoms): 51 s on 16 vCPUs (AMD EPYC)."]}